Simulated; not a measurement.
{"formula": "CeHBr2", "space_group": "R3m", "property": "magnetic ground state among collinear orders", "method": {"name": "r²SCAN+rVV10", "program": "dft", "known_error": "On compounds of Ce, Yb and the actinides in our tests, it told rightly whether a magnet has a net moment or is an antiferromagnet in 29 of 41, and gave moments to 30 of 43 that have no magnetic order. Its competing phases and elements may have used any of our builds. Put on one zero, their energies agreed within 0.13 meV per atom in nine of ten, but about one magnetic run in fifty ended in another state."}, "notes": ["The moments are spins alone, and a site's is that within a sphere whose radius is about 0.4 of its atom's shortest bond.", "r²SCAN leaves the 4f electron of trivalent Ce at the Fermi level, which can make an insulator a metal. A partly filled 4f shell has several states in r²SCAN, and a calculation can end in one that is up to 0.1 eV per atom above the lowest.", "The moment on Ce is the spin alone, without the orbital moment, which opposes the spin and is usually larger."], "caution": "Some of these results are doubtful; see the notes after them.", "values": {"magnetic_order": "antiferromagnetic", "kind_of_order_is_decided_in_this_method": false, "net_moment_μB_per_formula_unit": 0.0, "site_moments_μB": {"Ce": [0.93, -0.93]}, "list_of_orders": [{"order": "the ground state's order (spins opposed in 2/3 of the Ce–Ce pairs at 4.02 Å, 1/3 at 6.95 Å and 1/3 at 7.39 Å)", "energy_meV_per_magnetic_atom": -136}, {"order": "spins opposed in 2/3 of the Ce–Ce pairs at 4.02 Å, 2/3 at 6.95 Å and 2/3 at 7.39 Å", "energy_meV_per_magnetic_atom": -130}, {"order": "spins opposed in 2/3 of the Ce–Ce pairs at 4.02 Å, 2/3 at 6.95 Å and 1/3 at 7.39 Å", "energy_meV_per_magnetic_atom": -1.9}, {"order": "parallel spins", "energy_meV_per_magnetic_atom": 0}]}, "structure": {"cell": {"a": 4.033, "c": 20.999}, "sites": [["Ce", "3a", 0, 0, 0], ["H", "3a", 0, 0, 0.3333], ["Br", "3a", 0, 0, 0.5741], ["Br", "3a", 0, 0, 0.7592]], "relaxed_in": "r²SCAN+rVV10", "starting_structure": "a calculated one from the Open Quantum Materials Database"}, "ground_state": {"method": "r²SCAN+rVV10", "program": "dft", "energy_above_hull_meV_per_atom": 0}, "notes_on_the_results": {"notes": ["By their coarse meshes of k-points, the list's energies can be several meV off.", "The magnetic order is undecided, since the states that were compared may fill their orbitals differently. The values are for the one that ends lowest. Spins are opposed in 2/3 of the Ce–Ce pairs at 4.03 Å. The spins form (110) layers 2.0 Å apart, two up and two down.", "This is the lowest state found from six collinear starts. The list's distances and energies, per Ce, are from rougher runs with fewer k-points, on the structure relaxed from parallel spins. With the two compared states relaxed and with the full k-points, this state lies 138 meV per Ce below parallel spins. The list leaves out further states, from 0.0 up.", "In our runs on such 4f spins, the parallel order and the best opposed one mostly lie within a few meV, so a difference this large probably comes from another filling of the 4f orbitals. So the order is in doubt.", "Beside the open 4f shell of trivalent Ce, the gap in r²SCAN+rVV10 usually opens at the 4f levels, and one of this size was typically a third of HSE06's in our tests."]}}